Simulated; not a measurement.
{"formula": "CaRuPdSi2", "space_group": "I-4m2", "property": "orbital make-up of the electronic states", "method": {"name": "r²SCAN, with Löwdin's projections of the states", "program": "our DFT code", "known_error": "In our tests on 61 crystals, our DFT code and VASP agreed within 0.05 eV on a centre and 1 point on a share nine times in ten, but another choice of orbitals often changes a share by 10 to 60% of itself, and typically moves a centre by 0.1 eV, or by 0.3 for an early metal's d and 0.7 for a metal's p."}, "notes": ["Our DFT code projects the states on free atoms' orbitals, made orthogonal by Löwdin's method, and our own script averages over energy, so counts and shares are approximate.", "A shell's centre is the mean energy of the middle 80% of its filled states, over all its element's atoms, and its marks are the means around their 10% and 90% points. Its count includes its share of the bonds, so a formally empty shell has one too.", "Energies are from the Fermi level, and states are counted down to −12 eV, or −17 for Si 3p. A shell may have gaps between its marks, so its centre is a mean and needn't be a level. Weight in a distant band can pull a mark far out, and the centre too.", "Densities of states are of both spins, and are converged to about 5%, except beside narrow peaks and in dips. Those at the Fermi level are averaged over about 0.1 eV, so beside a steep edge they take in its tail.", "The rest of the states lies in shells that aren't named, such as most elements' outer s, or in no orbital, as between the atoms. Most metals' empty p shells aren't projected on, so their neighbours' counts and shares take in part of that weight.", "The empty d shell of Ca is projected on for the shares, and not for the counts.", "The d shell of Ca is wide enough to take in part of the neighbours' states, so its weight at the Fermi level can be too high."], "values": {"filled_shells": {"Ru 4d": {"electrons_per_atom": 7.6, "centre_eV": -2.64, "lower_mark_eV": -5.3, "upper_mark_eV": -1.0}, "Pd 4d": {"electrons_per_atom": 9.2, "centre_eV": -4.46, "lower_mark_eV": -6.1, "upper_mark_eV": -2.5}, "Si 3p": {"electrons_per_atom": 3.0, "centre_eV": -3.7, "lower_mark_eV": -6.3, "upper_mark_eV": -1.0}}, "states_at_the_fermi_level_per_eV_per_atom": 0.3, "mean_states_per_eV_per_atom_in_ranges_from_the_fermi_level": {"−1.5 to 0 eV": 0.39, "−0.3 to 0 eV": 0.31, "0 to 0.3 eV": 0.35, "0 to 1.5 eV": 0.48}, "shares_at_the_fermi_level_percent": {"Ru 4d": 31, "Si 3p": 28, "Ca 3d": 16, "Pd 4d": 7, "the rest": 18}, "states_at_the_fermi_level_per_eV_per_atom_of_its_element": {"Ca 3d": 0.24, "Ru 4d": 0.48, "Pd 4d": 0.11, "Si 3p": 0.21}}, "structure": {"cell": {"a": 4.091, "c": 10.09}, "sites": [["Ca", "2a", 0, 0, 0], ["Ru", "2c", 0, 0.5, 0.25], ["Pd", "2d", 0, 0.5, 0.75], ["Si", "4e", 0, 0, 0.3751]], "relaxed_in": "r²SCAN", "starting_structure": "a calculated one from the Open Quantum Materials Database"}, "ground_state": {"method": "r²SCAN", "program": "our DFT code", "energy_above_hull_meV_per_atom": 0, "magnetic_order": "none"}, "notes_on_the_results": {"notes": ["Within 1.5 eV of the Fermi level the density of states, per eV and atom and averaged over about 0.1 eV, is highest (0.67) at +1.20 eV. Within 1.5 eV of the Fermi level it is lowest (0.25) at −1.05 eV."]}, "run_times": {"this_property": ["Our DFT code, r²SCAN single point with density of states, 2 runs (5 atoms, 9×9×9 k-mesh, 17×17×17 k-mesh for the density of states): 39 to 45 s each on 4 vCPUs (AMD EPYC).", "Of these, the runs added for the analysis of the shells (methods run: r²SCAN) used 3.0 vCPU-minutes.", "Of these, the runs added for the analysis of the Fermi level (methods run: r²SCAN) used 2.6 vCPU-minutes.", "A calculation may also rest on runs that weren't added for it."]}}